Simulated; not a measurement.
{"formula": "Ca6VO8", "space_group": "I4/mmm", "property": "phonon spectrum", "method": {"name": "harmonic phonons by finite displacements in r²SCAN+U", "program": "Our DFT code for the forces and phonopy 4.13 for the dynamical matrices, with our own scripts for the force constants, their interpolation and the sums", "known_error": "In our tests of r²SCAN, 11 of 136 crystals with a measured structure had an imaginary mode, and in 7 crystals whose lowest mode was at 20i to 73i cm⁻¹, VASP's lay within 9 cm⁻¹ of it. Those tests had phonopy's usual interpolation, and not this one, which hasn't been tested against measurement. It's least sure for the softest sound waves, which it can make too stiff or too soft, above all in layers, chains or molecules."}, "notes": ["The force constants are from frozen waves at 5 distinct wavevectors, on a superlattice that is at least 13 Å across.", "Its magnetic state has less symmetry than its space group, as has any distortion that comes with it, which can split modes, and where it makes two kinds of one named point, the softer is listed.", "The LO–TO splitting is from Born charges and ε∞ found by perturbation theory in our DFT code with PBEsol+U, on the crystal as relaxed in PBEsol+U, with a U of 2.4 eV on V, so the longitudinal modes and the highest frequency are less sure than the rest.", "The optical frequencies at Γ are without the shift of the longitudinal modes.", "The zone's boundary is listed only where a wave doubles the cell.", "A negative frequency is an imaginary one.", "Wavevectors q are in the reciprocal axes of the conventional cell.", "The remaining notes are on the crystal's structure and ground state.", "r²SCAN+U can choose the wrong magnetic order, or give one to a crystal that really has none.", "A U can give moments to a compound with one d electron that really has none, as it does the metal SrVO₃, and VO₂, whose ions really pair.", "With a U, an order of the d orbitals can distort a crystal far more than it really does."], "caution": "Some of these results are doubtful; see the notes after them.", "structure": {"cell": {"a": 6.633, "c": 9.419}, "sites": [["Ca", "4c", 0, 0.5, 0], ["Ca", "8f", 0.25, 0.25, 0.25], ["V", "2a", 0, 0, 0], ["O", "4d", 0, 0.5, 0.25], ["O", "4e", 0, 0, 0.2148], ["O", "8h", 0.2104, 0.2104, 0]], "relaxed_in": "r²SCAN+U (U = 1 eV on V)", "starting_structure": "a calculated one from the Alexandria database"}, "values": {"has_imaginary_modes": true, "most_imaginary_frequency_cm-1": -414, "most_imaginary_at": "q = (0, 0, 1)", "highest_frequency_cm-1": 602, "optical_frequencies_at_gamma_cm-1": [-248, 131, 132, 136, 177, 193, 196, 198, 199, 201, 214, 219, 246, 250, 256, 304, 307, 308, 326, 329, 329, 348, 349, 352, 355, 364, 364, 366, 368, 374, 376, 401, 407, 419, 423, 447, 452, 453, 504, 516, 520, 575], "highest_longitudinal_frequency_at_gamma_cm-1": 602, "frequencies_at_zone_boundary_cm-1": {"q = (0, 0, 1)": [-414, 120, 121, 149, 150, 152, 167, 183, 208, 210, 217, 226, 234, 237, 242, 273, 279, 281, 282, 285, 315, 318, 318, 325, 338, 345, 352, 361, 364, 369, 369, 370, 381, 390, 391, 403, 422, 423, 428, 503, 515, 517, 519, 535, 580], "q = (1/2, 0, 1/2)": [-325, 111, 112, 134, 154, 159, 173, 178, 195, 195, 230, 240, 243, 243, 244, 256, 259, 267, 273, 282, 321, 323, 324, 327, 338, 345, 345, 358, 359, 361, 367, 372, 378, 391, 401, 406, 412, 449, 465, 477, 478, 480, 539, 586, 595], "q = (1/2, 1/2, 0)": [-286, 121, 122, 142, 151, 152, 180, 189, 209, 213, 214, 229, 234, 239, 273, 274, 278, 279, 282, 287, 317, 318, 323, 328, 340, 341, 349, 358, 358, 367, 371, 376, 390, 394, 410, 410, 417, 424, 435, 498, 500, 512, 513, 543, 582]}, "dispersion_cm-1": {"(ζ, 0, 0)": {"ζ = 0": [-248, 0, 0, 0, 132, 132, 136, 185, 193, 196, 198, 199, 201, 214, 219, 250, 256, 275, 307, 308, 326, 329, 329, 335, 348, 349, 352, 357, 364, 366, 368, 374, 376, 401, 404, 407, 423, 442, 452, 453, 504, 516, 520, 575, 597], "ζ = 1/2*": [-324, 114, 117, 142, 142, 153, 182, 185, 190, 195, 204, 220, 228, 248, 248, 254, 276, 291, 295, 295, 322, 323, 324, 325, 339, 350, 354, 359, 359, 360, 374, 377, 378, 383, 385, 406, 428, 429, 451, 474, 476, 512, 532, 572, 592], "ζ = 1": [-414, 120, 121, 149, 150, 152, 167, 183, 208, 210, 217, 226, 234, 237, 242, 273, 279, 281, 282, 285, 315, 318, 318, 325, 338, 345, 352, 361, 364, 369, 369, 370, 381, 390, 391, 403, 422, 423, 428, 503, 515, 517, 519, 535, 580]}, "(ζ, ζ, 0)": {"ζ = 0": [-248, 0, 0, 0, 132, 132, 136, 181, 194, 196, 198, 200, 201, 214, 219, 250, 250, 277, 306, 307, 326, 329, 329, 339, 348, 349, 352, 356, 364, 366, 368, 374, 376, 401, 405, 407, 421, 443, 450, 453, 504, 516, 520, 575, 599], "ζ = 1/4*": [-277, 78, 80, 138, 146, 147, 148, 180, 189, 212, 212, 214, 217, 228, 230, 251, 252, 300, 300, 309, 321, 322, 328, 336, 349, 354, 355, 365, 366, 368, 372, 373, 379, 382, 389, 407, 411, 440, 443, 460, 506, 517, 521, 574, 586], "ζ = 1/2": [-286, 121, 122, 142, 151, 152, 180, 189, 209, 213, 214, 229, 234, 239, 273, 274, 278, 279, 282, 287, 317, 318, 323, 328, 340, 341, 349, 358, 358, 367, 371, 376, 390, 394, 410, 410, 417, 424, 435, 498, 500, 512, 513, 543, 582]}, "(0, 0, ζ)": {"ζ = 0": [-248, 0, 0, 0, 131, 132, 136, 177, 193, 196, 198, 199, 201, 214, 219, 246, 256, 274, 304, 308, 326, 329, 329, 331, 348, 352, 355, 364, 364, 366, 368, 374, 376, 390, 407, 419, 423, 441, 447, 452, 504, 516, 520, 575, 582], "ζ = 1/2*": [-345, 78, 78, 136, 142, 145, 145, 177, 184, 202, 211, 217, 221, 225, 226, 252, 259, 290, 298, 302, 322, 323, 325, 328, 352, 356, 360, 366, 368, 372, 374, 375, 381, 382, 387, 394, 404, 438, 445, 461, 516, 520, 521, 569, 578], "ζ = 1": [-414, 120, 121, 149, 150, 152, 167, 183, 208, 210, 217, 226, 234, 237, 242, 273, 279, 281, 282, 285, 315, 318, 318, 325, 338, 345, 352, 361, 364, 369, 369, 370, 381, 390, 391, 403, 422, 423, 428, 503, 515, 517, 519, 535, 580]}}, "density_of_states": {"bin_width_cm-1": 40, "percent_of_modes": [0, 1, 2, 8, 8, 9, 9, 8, 16, 15, 6, 5, 4, 3, 4, 0], "percent_imaginary": 2.2}, "mean_frequency_cm-1": null, "zero_point_energy_meV_per_atom": null, "vibrational_entropy_J_per_K_mol_atoms": null, "isochoric_heat_capacity_J_per_K_mol_atoms": null}, "ground_state": {"method": "r²SCAN+U", "program": "our DFT code", "energy_above_hull_meV_per_atom": 28, "magnetic_order": "ferromagnetic", "kind_of_order_is_decided_in_this_method": false}, "notes_on_the_results": {"notes": ["For the interpolation, each force constant, apart from the dipoles' part, which is summed by Ewald's method, is shared among its pair's periodic images, with weights that fall as the seventh power of their distance, and the shares are then adjusted to meet Born and Huang's conditions of rotational invariance and zero stress. That leaves the modes at the superlattice's own wavevectors as they were calculated.", "There are imaginary modes at 5 of the 5 wavevectors that were calculated. The lowest calculated mode is 414i cm⁻¹ at the zone-boundary point q = (0, 0, 1). It has 94% of its kinetic energy on O, and moves the atoms mostly perpendicular to c. O moves furthest. So the crystal, as calculated, would distort at 0 K.", "The sums over the modes don't count as values, since they need every mode to be real. With every imaginary mode, which is 2.2% of all, taken as a real one of the same size, the sums over the zone give a mean frequency of 321 cm⁻¹, a zero-point energy of 59.7 meV per atom, and at 298 K an entropy of 18.6 and a heat capacity of 20.2 J/(K·mol of atoms).", "In a magnet with a gap, an imaginary mode of over half the spectrum's highest frequency may mean that the electrons' calculated state is itself unstable, or nearly so, to another order of charges or orbitals. Its size may then be far off, and it needn't show that the real crystal distorts.", "The forces are those of its calculated ferromagnetic order at 0 K.", "Its d or f orbitals are ordered, and how its modes split depends on which of their states the search found.", "The dispersion's lines are in the reciprocal axes of the conventional cell, and run from Γ up to the wave that doubles the primitive cell. A point with * is interpolated, which is least sure for the lowest branches, and can make a real mode imaginary, or an imaginary one real. At ζ = 0 the longitudinal modes have their shift for that direction. The moments make some equivalent directions unlike. Each line is only one of those, and its indices don't say which.", "The remaining notes are on the crystal's structure and ground state.", "The crystal's structure is within 0.1 Å of space group Fm-3m.", "The crystal's relaxation began in space group Fm-3m with 15 atoms in the primitive cell, and didn't keep that symmetry.", "The magnetic order is undecided, since the lowest states are too close to rank with confidence.", "The gap depends on the order: in r²SCAN+U and on the same k-points, another state, with opposed spins and no net moment, has a gap that is 0.16 eV wider."]}, "run_times": {"this_property": ["Our DFT code, r²SCAN+U single point (15 atoms, 128 k-points, spin-polarised): 29 s on 4 vCPUs (AMD EPYC).", "Our DFT code, r²SCAN+U single point, 69 runs (spin-polarised): from 29 s (15 atoms, 128 k-points) to 3.2 min (30 atoms, 64 k-points) on 16 vCPUs, summing to 81 min.", "Our DFT code, PBEsol+U single point, 4 runs (15 atoms, spin-polarised): from 8 s (3×3×3 k-mesh, light settings) to 12 s (48 k-points) on 4 vCPUs (AMD EPYC), summing to 38 s.", "Our DFT code, PBEsol+U search for the lowest filling of the orbitals, 2 runs (15 atoms, 16 k-points, spin-polarised, light settings): 7 to 51 s each on 4 vCPUs (AMD EPYC).", "Our DFT code, PBEsol+U relaxation (15 atoms, 48 k-points, spin-polarised, 6 steps): 18 s on 4 vCPUs (AMD EPYC).", "Our DFT code, PBEsol+U relaxation (15 atoms, 200 k-points, spin-polarised, 2 steps): 12 s on 16 vCPUs (AMD EPYC).", "Our DFT code, PBEsol+U single point with band energies, 2 runs (15 atoms, 200 k-points, spin-polarised): 13 s (bands at 23 k-points) and 18 s (bands at 76 k-points) on 16 vCPUs (AMD EPYC).", "Our DFT code, PBEsol+U single point with band energies (15 atoms, 200 k-points, bands at 19 k-points, spin-polarised): 26 s on 4 vCPUs (AMD EPYC).", "Our DFT code, PBEsol+U DFPT permittivity and Born charges with their ground state (15 atoms, 5×5×5 k-mesh, 6×6×6 k-mesh for the field's response in a reduced basis, spin-polarised): 2.5 min on 16 vCPUs (AMD EPYC).", "phonopy, phonon spectrum and thermal properties from given force constants (15 atoms): 26 s on 4 vCPUs (Intel Xeon).", "phonopy, phonon spectrum and thermal properties from given force constants (15 atoms): 63 s on 1 vCPU (Intel Xeon).", "phonopy, phonon density of states from given force constants (15 atoms): 25 s on 1 vCPU (Intel Xeon).", "phonopy, phonon dispersion from given force constants (15 atoms): 1 s on 1 vCPU (Intel Xeon).", "Together these used 23 vCPU-hours."]}}